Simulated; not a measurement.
{"material": "amorphous SiO₂/largely crystalline HfO₂ with an oxide layer of 50% Ba and 50% V", "family": "dipole layers between amorphous silica and largely crystalline hafnia", "design": {"dopant": "Ba", "codopant": "V", "share": 50}, "added_cations_1e14_per_cm2": {"Ba": 3.63, "V": 3.63}, "method": "Learned potentials made this structure. NEP89 quenched the two films, and PET-MAD relaxed them, and then, with every mass set to 25 u, melted the middle of the stack at 5000 K, held it at 3200 K for 4.5 ps, cooled it to 1400 K in 9 ps and then to 100 K, and relaxed it. r²SCAN at 500 eV (PAW, Γ point, dipole correction) then relaxed it for up to 12 steps, towards 0.12 eV/Å. Atoms tagged 0 stayed where the potentials put them, and those tagged 2 moved as one body. The undoped stacks' and crystalline oxides' values were calculated beforehand in the DFT code, with the same PAW files. A threshold shift is the vacuum step of a blank, which is the same stack with a layer of HfO₂, less this stack's.", "check_against_measurements": "This method missed its check: for six elements, differences between mean shifts were 0.32 V off, where 0.25 was allowed and predicting no change gives 0.44. That supports a large change's direction, and not its size. The other quantities are unchecked. No measured shift was compared for Ba. No measured shift was compared for V.", "limits": "There is no silicon channel, gate metal or fixed charge, and the layer was put at the interface by hand. The potentials have no explicit long-range electrostatics. PET-MAD's energies favour large dipoles more than r²SCAN's do, so it probably exaggerates differences between layers. The slab's free faces can set its gap. The melt's height is fixed by an assumed volume for each oxide, which the added thickness mostly repeats.", "note": "This is one small glass. Its step scatters from glass to glass by 0.6 to 1.2 V, depending on the layer, so only the mean of many is a prediction. A state's shares are as the DFT code divides it among the atoms, and another division would give other shares.", "zero_of_the_shifts": "The blank only adds HfO₂ to HfO₂, which should shift nothing, yet its vacuum step lies 0.26 ± 0.05 V from that of the stack with no layer, for an unknown cause. So the zero of these shifts is unsure by about that much, and those from the blank were mostly more negative than the measured ones.", "threshold_shift_of_all_cells_V": {"mean": -0.621, "standard_error": 0.083, "cells": 127, "mean_from_the_stack_with_no_layer": -0.362}, "r2SCAN": {"vacuum_step_hafnia_less_silica_eV": -1.169, "slab_gap_eV": 1.293, "highest_filled_state_shares": {"Si": 0.04, "O": 0.94, "Hf": 0.0, "V": 0.0, "Ba": 0.01}, "lowest_empty_state_shares": {"Si": 0.0, "O": 0.23, "Hf": 0.01, "V": 0.75, "Ba": 0.0}, "threshold_shift_V": -1.233, "largest_force_left_eV_per_angstrom": 0.082, "dopants": {"Ba": {"effective_coordination_number": 5.92, "oxygen_bond_angstrom": 2.76, "share_of_its_oxygens_on_Si": 0.45, "share_of_its_oxygens_on_Hf": 0.41}, "V": {"effective_coordination_number": 3.8, "oxygen_bond_angstrom": 1.719, "share_of_its_oxygens_on_Si": 0.38, "share_of_its_oxygens_on_Hf": 0.31}}, "Si_O_Si_bridges": 41, "oxygens_on_one_Si": 14, "O_O_bonds": 0}, "structure_from_the_learned_potentials": {"cell_angstrom": [10.5, 10.5, 30.0], "elements": "Si O O O O O Si Si Si O O Si O O O O Si O Si O O Si Si O O O Si O O Si O O Si Si O Si O Si O O Si Si Si O O O O O Si O O O O O O O O O Si O O O Si O Si O Si O O O Si O Hf Hf Hf O O O O O O O O O O O O Hf Hf Hf O O Hf Hf Hf O Hf Hf O Hf Hf O O O O O Hf O O O Hf Hf O Hf O O O Hf O Hf O O O O O O O O Hf O O O O O O Hf Hf Hf O Hf O O O O V O O O O O Ba O O O O Ba V O V O V O Ba Ba O O", "tags": "1110001011101001010110000001010001111000110010010101001010110110100101012222112221122111111211222121212111221111211122122111122222122121222111221111111111111111111111", "positions_angstrom": [[0.435, 4.724, 10.422], [9.424, 5.218, 9.885], [4.438, 0.122, 10.179], [1.648, 9.165, 5.719], [3.771, 7.743, 5.341], [7.476, 1.032, 5.982], [6.03, 0.802, 15.967], [8.667, 5.42, 8.395], [3.578, 4.348, 16.944], [0.182, 3.295, 11.18], [6.577, 4.071, 10.816], [5.131, 8.196, 6.128], [2.173, 1.587, 14.802], [7.151, 5.95, 8.275], [3.136, 3.356, 7.284], [2.907, 0.306, 17.068], [9.757, 3.975, 6.373], [9.231, 5.408, 14.033], [4.71, 3.02, 7.256], [4.781, 2.361, 11.493], [1.641, 4.428, 9.36], [0.182, 9.459, 6.335], [2.316, 7.725, 6.038], [6.136, 0.165, 8.004], [9.752, 8.157, 5.998], [8.655, 4.036, 7.562], [6.038, 0.501, 6.445], [2.362, 1.818, 10.835], [9.465, 2.635, 5.568], [2.426, 6.987, 11.376], [4.958, 1.707, 6.318], [1.26, 6.576, 5.618], [10.224, 6.617, 6.183], [3.76, 1.111, 11.256], [1.392, 6.876, 14.548], [5.905, 2.75, 10.267], [4.65, 1.524, 15.447], [5.891, 5.716, 7.286], [1.317, 1.88, 8.586], [0.708, 3.971, 7.09], [6.052, 10.454, 9.632], [1.436, 6.707, 16.194], [0.189, 0.71, 8.745], [9.818, 6.382, 7.754], [5.679, 9.85, 16.592], [0.458, 9.828, 7.911], [9.933, 0.17, 5.619], [6.759, 1.347, 10.206], [9.016, 1.282, 6.336], [1.944, 8.116, 16.759], [6.062, 6.858, 6.112], [10.494, 0.672, 10.34], [9.345, 1.273, 7.956], [4.539, 5.926, 8.178], [3.331, 7.329, 10.039], [2.402, 7.455, 7.648], [3.336, 0.406, 12.685], [9.585, 5.311, 5.445], [0.797, 1.785, 11.242], [5.478, 8.442, 13.12], [4.741, 8.423, 7.699], [1.594, 9.653, 14.236], [3.142, 1.57, 16.081], [5.104, 2.772, 8.801], [1.984, 0.591, 13.566], [5.697, 9.625, 5.622], [1.774, 3.389, 8.155], [1.222, 5.863, 11.274], [5.662, 4.224, 6.687], [10.394, 6.192, 16.564], [3.788, 7.325, 8.454], [6.628, 9.068, 10.115], [4.401, 4.46, 24.219], [7.902, 9.713, 24.237], [6.151, 1.796, 23.122], [7.901, 0.681, 22.845], [2.728, 7.275, 20.974], [7.942, 10.075, 18.846], [6.153, 8.418, 24.606], [4.402, 3.207, 22.634], [7.905, 8.462, 22.652], [4.016, 7.461, 18.653], [2.723, 4.588, 20.791], [6.149, 5.607, 24.652], [6.148, 0.362, 24.658], [0.825, 10.055, 18.957], [4.395, 7.649, 15.536], [2.54, 6.012, 19.349], [4.464, 8.572, 20.513], [3.835, 8.852, 17.089], [6.124, 7.365, 20.903], [4.401, 0.68, 22.837], [9.745, 6.027, 19.318], [0.916, 3.416, 20.534], [4.401, 9.714, 24.234], [0.901, 0.681, 22.838], [0.901, 4.462, 24.224], [7.852, 3.536, 20.579], [4.404, 8.46, 22.65], [6.138, 0.757, 19.332], [7.9, 4.46, 24.222], [0.912, 4.793, 19.019], [2.651, 0.364, 24.655], [0.923, 2.01, 19.098], [6.171, 9.836, 20.725], [6.141, 4.486, 20.247], [2.653, 7.05, 23.131], [9.648, 3.168, 24.598], [9.605, 9.8, 20.797], [8.422, 4.317, 18.478], [4.421, 3.415, 20.47], [0.876, 8.72, 20.539], [9.654, 8.42, 24.608], [7.88, 8.577, 20.437], [9.575, 4.627, 20.788], [8.223, 7.3, 18.855], [7.902, 5.936, 22.839], [9.65, 1.799, 23.126], [3.925, 4.603, 18.553], [9.653, 7.051, 23.132], [2.653, 5.609, 24.652], [4.431, 9.916, 18.901], [9.641, 7.279, 20.996], [6.557, 1.798, 17.236], [2.633, 2.05, 20.973], [2.652, 3.168, 24.59], [0.897, 3.208, 22.64], [9.652, 0.363, 24.659], [2.651, 1.797, 23.12], [7.901, 3.208, 22.637], [0.726, 1.18, 12.741], [9.651, 5.608, 24.652], [0.903, 5.933, 22.838], [0.887, 7.269, 19.122], [0.902, 8.459, 22.65], [9.694, 0.762, 19.391], [0.901, 9.715, 24.233], [6.152, 7.051, 23.13], [6.15, 3.166, 24.591], [2.598, 0.754, 19.302], [6.13, 2.03, 21.001], [7.873, 2.054, 19.217], [4.403, 5.933, 22.834], [2.651, 8.421, 24.604], [0.872, 8.221, 13.546], [5.835, 5.954, 13.625], [1.457, 8.24, 11.882], [4.856, 4.469, 16.041], [7.807, 6.685, 15.852], [2.657, 9.805, 20.717], [8.447, 9.262, 16.093], [8.144, 3.877, 15.991], [2.804, 2.927, 16.867], [3.434, 6.693, 12.599], [9.368, 1.72, 17.244], [6.145, 3.396, 13.742], [4.738, 7.197, 13.829], [7.199, 0.798, 14.916], [8.948, 5.506, 15.602], [4.392, 1.924, 19.102], [8.134, 2.79, 17.42], [9.688, 2.058, 20.992], [6.197, 5.939, 17.924], [6.832, 6.892, 11.217], [9.776, 8.407, 13.696], [2.443, 5.559, 16.768]]}, "structure_after_r2SCAN": {"cell_angstrom": [10.5, 10.5, 30.0], "elements": "Si O O O O O Si Si Si O O Si O O O O Si O Si O O Si Si O O O Si O O Si O O Si Si O Si O Si O O Si Si Si O O O O O Si O O O O O O O O O Si O O O Si O Si O Si O O O Si O Hf Hf Hf O O O O O O O O O O O O Hf Hf Hf O O Hf Hf Hf O Hf Hf O Hf Hf O O O O O Hf O O O Hf Hf O Hf O O O Hf O Hf O O O O O O O O Hf O O O O O O Hf Hf Hf O Hf O O O O V O O O O O Ba O O O O Ba V O V O V O Ba Ba O O", "tags": "1110001011101001010110000001010001111000110010010101001010110110100101012222112221122111111211222121212111221111211122122111122222122121222111221111111111111111111111", "positions_angstrom": [[0.453, 4.729, 10.42], [9.442, 5.227, 9.883], [4.501, 0.144, 10.179], [1.648, 9.165, 5.719], [3.771, 7.743, 5.341], [7.476, 1.032, 5.982], [6.109, 0.93, 15.762], [8.667, 5.42, 8.395], [3.684, 4.442, 16.76], [0.206, 3.297, 11.174], [6.637, 4.107, 10.752], [5.131, 8.196, 6.128], [2.208, 1.668, 14.706], [7.151, 5.95, 8.275], [3.136, 3.356, 7.284], [3.022, 0.388, 16.906], [9.757, 3.975, 6.373], [9.369, 5.554, 13.858], [4.71, 3.02, 7.256], [4.819, 2.406, 11.456], [1.652, 4.428, 9.359], [0.182, 9.459, 6.335], [2.316, 7.725, 6.038], [6.136, 0.165, 8.004], [9.752, 8.157, 5.998], [8.655, 4.036, 7.562], [6.038, 0.501, 6.445], [2.395, 1.824, 10.809], [9.465, 2.635, 5.568], [2.446, 6.993, 11.354], [4.958, 1.707, 6.318], [1.26, 6.576, 5.618], [10.224, 6.617, 6.183], [3.81, 1.146, 11.232], [1.397, 6.942, 14.442], [5.946, 2.784, 10.234], [4.719, 1.648, 15.275], [5.891, 5.716, 7.286], [1.317, 1.88, 8.586], [0.708, 3.971, 7.09], [6.104, 10.49, 9.63], [1.504, 6.788, 16.086], [0.189, 0.71, 8.745], [9.818, 6.382, 7.754], [5.779, 9.991, 16.429], [0.458, 9.828, 7.911], [9.933, 0.17, 5.619], [6.806, 1.388, 10.185], [9.016, 1.282, 6.336], [2.059, 8.197, 16.602], [6.062, 6.858, 6.112], [10.504, 0.674, 10.335], [9.345, 1.273, 7.956], [4.539, 5.926, 8.178], [3.335, 7.339, 10.027], [2.402, 7.455, 7.648], [3.392, 0.439, 12.653], [9.585, 5.311, 5.445], [0.826, 1.788, 11.215], [5.503, 8.512, 12.921], [4.741, 8.423, 7.699], [1.675, 9.679, 14.183], [3.226, 1.671, 15.943], [5.104, 2.772, 8.801], [2.034, 0.624, 13.516], [5.697, 9.625, 5.622], [1.774, 3.389, 8.155], [1.236, 5.873, 11.272], [5.662, 4.224, 6.687], [10.47, 6.263, 16.474], [3.788, 7.325, 8.454], [6.735, 9.126, 10.1], [4.533, 4.485, 24.005], [8.034, 9.737, 24.023], [6.283, 1.82, 22.908], [8.033, 0.705, 22.631], [2.86, 7.309, 20.77], [8.071, 10.12, 18.609], [6.285, 8.443, 24.392], [4.534, 3.232, 22.42], [8.037, 8.486, 22.438], [4.142, 7.522, 18.454], [2.856, 4.618, 20.588], [6.281, 5.632, 24.438], [6.28, 0.386, 24.444], [0.963, 10.096, 18.766], [4.549, 7.739, 15.389], [2.672, 6.051, 19.159], [4.595, 8.611, 20.312], [3.941, 8.927, 16.923], [6.254, 7.401, 20.682], [4.533, 0.704, 22.623], [9.881, 6.074, 19.097], [1.041, 3.458, 20.326], [4.533, 9.739, 24.02], [1.033, 0.706, 22.624], [1.033, 4.486, 24.01], [7.988, 3.566, 20.375], [4.536, 8.484, 22.436], [6.264, 0.8, 19.109], [8.032, 4.484, 24.008], [1.049, 4.833, 18.822], [2.783, 0.389, 24.441], [1.049, 2.054, 18.893], [6.312, 9.877, 20.496], [6.278, 4.521, 20.042], [2.785, 7.074, 22.917], [9.78, 3.193, 24.383], [9.724, 9.842, 20.575], [8.557, 4.358, 18.251], [4.557, 3.455, 20.268], [1.002, 8.756, 20.333], [9.786, 8.445, 24.394], [8.011, 8.616, 20.223], [9.7, 4.663, 20.564], [8.351, 7.345, 18.643], [8.034, 5.96, 22.625], [9.782, 1.823, 22.912], [4.072, 4.677, 18.355], [9.785, 7.076, 22.918], [2.785, 5.633, 24.438], [4.548, 9.974, 18.722], [9.775, 7.316, 20.778], [6.666, 1.931, 17.014], [2.771, 2.084, 20.764], [2.784, 3.193, 24.376], [1.029, 3.232, 22.426], [9.784, 0.388, 24.445], [2.783, 1.822, 22.906], [8.033, 3.233, 22.423], [0.754, 1.162, 12.701], [9.783, 5.633, 24.438], [1.035, 5.957, 22.624], [1.022, 7.312, 18.913], [1.034, 8.483, 22.436], [9.823, 0.8, 19.181], [1.033, 9.74, 24.019], [6.284, 7.075, 22.916], [6.282, 3.191, 24.377], [2.728, 0.793, 19.126], [6.27, 2.06, 20.78], [8.009, 2.099, 18.985], [4.535, 5.958, 22.619], [2.783, 8.445, 24.39], [0.906, 8.293, 13.458], [5.97, 6.055, 13.452], [1.485, 8.277, 11.802], [4.934, 4.583, 15.821], [7.908, 6.751, 15.667], [2.788, 9.836, 20.527], [8.496, 9.378, 15.914], [8.278, 3.947, 15.766], [2.899, 3.032, 16.713], [3.446, 6.712, 12.584], [9.488, 1.772, 17.016], [6.266, 3.481, 13.594], [4.832, 7.259, 13.683], [7.25, 0.924, 14.682], [9.062, 5.592, 15.427], [4.524, 1.982, 18.883], [8.267, 2.86, 17.199], [9.805, 2.091, 20.777], [6.318, 6.0, 17.747], [7.163, 7.025, 11.25], [9.81, 8.522, 13.589], [2.533, 5.645, 16.619]]}, "run_times": ["melt and quench of 2 cells with the learned potential PET-MAD, 64 runs (166 atoms): 2,913 to 5,235 s each on 4 vCPUs (AMD EPYC, Intel Xeon).", "r²SCAN relaxation, 128 runs (166 atoms): 122 to 1,188 s each on 16 vCPUs (AMD EPYC, Intel Xeon).", "HSE06 single point, 4 runs (166 atoms): 581 to 1,053 s each on 16 vCPUs (AMD EPYC)."]}